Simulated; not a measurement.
{"formula": "Ba2SrAl2As4", "space_group": "C2/m", "property": "lattice thermal conductivity", "of": {"temperature_K": 600}, "method": {"name": "the phonons' Boltzmann equation with three-phonon, four-phonon and isotope scattering, and wave-like tunnelling between branches, on forces from r²SCAN+rVV10", "program": "The DFT code, phono3py 4.13 and FourPhonon 1.3, with our own scripts for the force constants", "known_error": "In our test of r²SCAN near 300 K on 44 crystals that are bonded in three dimensions, it lay typically 13% above single crystals' measured values and 50% above polycrystals', and one in ten was off by a factor of 2."}, "notes": ["Ba and Sr are ordered here on sites with like surroundings, over which a real sample may mix them at random. The conductivity is the ordered model's. Scattering by disorder is left out, so the disordered alloy's may be several times lower, above all where it mixes unlike masses.", "The conductivity is a mean over directions, for the perfect lattice as it is at 0 K, whether or not that survives to this temperature.", "The force constants were fitted to the forces in 158 randomly displaced supercells, with Born charges found by perturbation theory with r²SCAN.", "The strongest bonds set the cubic forces' share, which says little of a loosely held atom.", "The carriers' medians are weighted by the heat that each mode carries, and that of the free path needn't be the product of the other two. These medians follow whichever modes still carry the heat, so more scattering can raise them.", "The carriers' speed along a direction is only its part that way, and the figures that name no direction are of the mean.", "Branches are counted from the lowest at each wavevector.", "The phonons' mesh has 1,350 wavevectors, and a listed mode's share of the heat is that of all its equivalent wavevectors together. The modes nearest Γ also stand for the longer waves that the mesh misses, so their shares, and those of the lowest frequencies, depend on the mesh.", "Tunnelling between branches is in the conductivity, and is left out of the shares of the heat and of the medians.", "An element's sites are numbered in the order in which the structure lists them.", "Wavevectors q are in the reciprocal axes of the conventional cell."], "caution": "The crystal's structure or ground state is in some doubt; see the notes after the results.", "structure": {"cell": {"a": 16.29, "b": 4.175, "c": 7.9, "beta": 110.69}, "sites": [["Ba", "4i", 0.124, 0, 0.5448], ["Sr", "2a", 0, 0, 0], ["Al", "4i", 0.3281, 0, 0.0263], ["As", "4i", 0.2123, 0, 0.1781], ["As", "4i", 0.4707, 0, 0.2592]], "relaxed_in": "r²SCAN+rVV10", "starting_structure": "a calculated one from the Alexandria database"}, "values": {"conductivity_W_per_m_K": 1.3, "conductivity_by_axis_W_per_m_K": {"a": 1.0, "b": 1.9, "c": 0.89}, "principal_conductivities_W_per_m_K": [0.89, 1.1, 1.9], "isotopically_pure_conductivity_W_per_m_K": 1.3, "conductivity_in_100_nm_grains_W_per_m_K": 1.1, "conductivity_by_axis_within_one_100_nm_grain_W_per_m_K": {"a": 0.83, "b": 1.6, "c": 0.7}, "frequency_below_which_heat_is_carried_in_100_nm_grains_cm-1": {"50%": 51, "90%": 136}, "percent_of_heat_by_the_lowest_three_branches_in_100_nm_grains": 58, "lattice_thermal_diffusivity_mm2_per_s": 0.89, "isochoric_heat_capacity_MJ_per_m3_K": 1.46, "heat_carriers": {"median_free_path_nm": 12, "median_speed_km_per_s": 2.0, "median_lifetime_ps": 5.5, "percent_of_heat_capacity_that_carries_half_the_heat": 1.3}, "heat_carriers_along_the_best_direction": {"median_speed_km_per_s": 1.4, "median_lifetime_ps": 4.2, "percent_of_heat_capacity_that_carries_half_the_heat": 1.9}, "heat_carriers_along_the_worst_direction": {"median_speed_km_per_s": 1.5, "median_lifetime_ps": 7.2, "percent_of_heat_capacity_that_carries_half_the_heat": 0.43}, "frequency_below_which_heat_is_carried_cm-1": {"50%": 44, "90%": 120}, "percent_of_heat_by_frequency_cm-1": {"0 to 20": 15, "20 to 40": 31, "40 to 60": 20, "60 to 80": 10, "80 to 100": 10, "100 to 120": 4, "120 to 140": 3, "140 to 160": 2, "160 to 180": 1, "over 180": 4}, "percent_of_heat_by_branch": {"1": 16, "2": 25, "3": 25, "4": 4, "5": 4, "6": 3, "7 to 27": 23}, "modes_that_carry_the_most_heat": [{"branch": 3, "at": "q = (0, 1/15, 0)", "equivalent_wavevectors": 2, "frequency_cm-1": 24, "speed_km_per_s": 4.3, "lifetime_ps": 46, "percent_of_heat": 3.9}, {"branch": 3, "at": "q = (0, 0, 1/9)", "equivalent_wavevectors": 2, "frequency_cm-1": 22, "speed_km_per_s": 4.3, "lifetime_ps": 32, "percent_of_heat": 2.3}, {"branch": 3, "at": "q = (1/5, 1/15, 0)", "equivalent_wavevectors": 4, "frequency_cm-1": 29, "speed_km_per_s": 4.0, "lifetime_ps": 15, "percent_of_heat": 1.7}, {"branch": 2, "at": "q = (1/5, 0, −1/9)", "equivalent_wavevectors": 2, "frequency_cm-1": 13, "speed_km_per_s": 2.9, "lifetime_ps": 54, "percent_of_heat": 1.7}, {"branch": 3, "at": "q = (1/5, 0, 0)", "equivalent_wavevectors": 2, "frequency_cm-1": 18, "speed_km_per_s": 4.2, "lifetime_ps": 27, "percent_of_heat": 1.5}, {"branch": 3, "at": "q = (1/5, 1/15, −1/9)", "equivalent_wavevectors": 4, "frequency_cm-1": 30, "speed_km_per_s": 3.9, "lifetime_ps": 14, "percent_of_heat": 1.4}, {"branch": 2, "at": "q = (1/5, 1/15, 0)", "equivalent_wavevectors": 4, "frequency_cm-1": 18, "speed_km_per_s": 2.6, "lifetime_ps": 29, "percent_of_heat": 1.4}, {"branch": 2, "at": "q = (0, 1/15, 1/9)", "equivalent_wavevectors": 4, "frequency_cm-1": 19, "speed_km_per_s": 2.5, "lifetime_ps": 29, "percent_of_heat": 1.3}], "heat_capacity_weighted_anharmonic_linewidth_percent_of_frequency": 3.3, "cubic_forces_at_classical_thermal_displacements_percent_of_harmonic": 27, "four_phonon_percent_of_heat_carrying_phonons_scattering": 12, "tunnelling_percent_of_conductivity": 10}, "ground_state": {"method": "r²SCAN+rVV10", "program": "dft", "energy_above_hull_meV_per_atom": 25, "magnetic_order": "none"}, "notes_on_the_results": {"notes": ["The direction of the lowest principal value lies 9° from c.", "The conductivity would be 14% higher without four-phonon scattering, and 2% lower in the relaxation-time approximation.", "Our own correction for the longest sound waves, which phono3py's mesh samples poorly, gives 10% of the conductivity.", "The grains' walls are taken to scatter every phonon. The conductivity in grains includes 0.13 W/(m K) of tunnelling, which was calculated again with the walls' scattering added to the modes' widths. The values by axis within one grain include tunnelling.", "Tunnelling isn't calculated again for the mean values without four-phonon scattering and with one isotope of each element, but is held at 0.13 W/(m K).", "By the fitted force constants, the lowest optical mode at Γ is 56 cm⁻¹, moving the atoms mostly along b, with 98% of its kinetic energy on Ba; and the lowest mode of the waves that double the cell, at q = (0, 0, 1/2), is 31 cm⁻¹, moving the atoms mostly along b, with 39% of its kinetic energy on Ba, 38% on As (21% on As1 and 17% on As2) and 15% on Sr. Under 40 cm⁻¹ the fit can be off by tens of cm⁻¹, and can hide a weak instability. A mode can be low because its atoms are heavy, so these shares needn't show which atom is held most loosely.", "A separate calculation of its harmonic spectrum, by frozen waves, found no imaginary mode at its own wavevectors.", "The remaining notes are on the crystal's structure and ground state.", "At its size, the gap in r²SCAN+rVV10 is typically 20 to 40% too narrow, by our tests, and can be under half the real one."]}, "run_times": {"this_property": ["Drawing of randomly displaced supercells: 1 s on 4 vCPUs (AMD EPYC).", "r²SCAN+rVV10 single point, 120 runs: from 8 s (45 atoms, 4 k-points) to 27 s (45 atoms, 18 k-points) on 16 vCPUs (AMD EPYC), summing to 24 min.", "r²SCAN+rVV10 single point, 42 runs: from 13 s to 24 s (both of those: 27 atoms, 2×2×2 k-mesh) on 4 vCPUs (AMD EPYC), summing to 14 min.", "r²SCAN DFPT permittivity and Born charges with their ground state (9 atoms, 160 k-points, further k-points of its own for the field's response): 60 s on 16 vCPUs (AMD EPYC).", "phono3py and FourPhonon, phonon Boltzmann transport with three-phonon scattering and randomly sampled four-phonon processes, after a fit of force constants to given forces (9 atoms, 1,350 three-phonon q-points): 5.5 min on 16 vCPUs (Intel Xeon).", "Together these used 9.1 vCPU-hours."]}}